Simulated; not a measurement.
{"formula": "Co3Ni4Pt4", "space_group": "Immm", "property": "relaxed structure and formation energy", "method": {"name": "r²SCAN", "program": "dft", "known_error": "On magnetic metals in our tests, it missed measured formation enthalpies by 0.08 eV per atom and volumes by 2% on average. Its competing phases and elements may have used any of our builds. Put on one zero, their energies agreed within 0.13 meV per atom in nine of ten, but about one magnetic run in fifty ended in another state."}, "notes": ["A learned potential took the relaxation's first steps, and DFT finished it. No distortion of lower symmetry was looked for, except any that an order of spins or orbitals brings, so the crystal may be unstable against one.", "The values with spin–orbit coupling rest on a further run, with no atom moved and the spins started along c. All the others leave it out.", "The hull is built from a list of measured and predicted phases of these elements, in the same method. Most of those were relaxed by a learned potential and then loosely by DFT, which in a few left the potential's cell as it was.", "In our tests the cohesive energies of 22 transition metals missed by 0.4 eV per atom on average, and a compound carries its elements' errors in proportion.", "The states at the Fermi level are averaged over about 0.1 eV.", "A label such as Co1 counts that element's sites, in the structure's order.", "The formation energy is relative to ferromagnetic fcc Co (lower in r²SCAN than its usual form), ferromagnetic fcc Ni and fcc Pt.", "Our list of phases has no other structure of this formula, so none was compared.", "r²SCAN puts the magnetic metals Cr, Fe and Co too low in energy beside many of their compounds, so one that has been made can seem unstable, most of all where that element is among its competing phases. In our tests, the formation energies of CoSb, Co₂P, Zr₂Co, HfCo₂, FeGe, FeSi and Cr₃Si lay about 0.1 to 0.2 eV per atom above measured ones, but those of Pt's alloys with Cr or Fe (CrPt₃, FePt, FePt₃ and Fe₃Pt) lay about as far below.", "r²SCAN can give a metal moments that are too large, or that the real one lacks, and can choose the wrong order."], "structure": {"cell": {"a": 2.648, "b": 3.62, "c": 28.816}, "sites": [["Co", "2a", 0, 0, 0], ["Co", "4i", 0, 0, 0.364], ["Ni", "4i", 0, 0, 0.0938], ["Ni", "4i", 0, 0, 0.271], ["Pt", "4i", 0, 0, 0.1824], ["Pt", "4i", 0, 0, 0.4523]], "relaxed_in": "r²SCAN", "before_relaxation": {"source": "a calculated one from the Alexandria database", "space_group": "Immm", "cell": {"a": 2.663, "b": 3.662, "c": 28.976}, "sites": [["Co", "2a", 0, 0, 0], ["Co", "4i", 0, 0, 0.3636], ["Ni", "4i", 0, 0, 0.0934], ["Ni", "4i", 0, 0, 0.2714], ["Pt", "4i", 0, 0, 0.1821], ["Pt", "4i", 0, 0, 0.4525]]}}, "values": {"formation_energy_eV_per_atom": -0.099, "energy_above_hull_meV_per_atom": 25, "cohesive_energy_eV_per_atom": 5.15, "band_gap_eV": 0.0, "states_at_fermi_level_per_eV_per_atom": 0.92, "unenhanced_sommerfeld_coefficient_mJ_per_K2_per_mol_of_atoms": 2.16, "density_g_per_cm3": 14.33, "volume_Å3_per_atom": 12.56, "magnetic_order": "ferromagnetic", "kind_of_order_is_decided_in_this_method": true, "net_moment_μB_per_formula_unit": 10.67, "formation_energy_with_spin_orbit_eV_per_atom": -0.094, "band_gap_with_spin_orbit_eV": 0.0, "states_at_fermi_level_with_spin_orbit_per_eV_per_atom": 0.91, "dimensions_of_bonding": 3, "is_polar": false, "nearest_neighbours_Å": {"Co–Pt": 2.54, "Co–Ni": 2.55, "Ni–Ni": 2.55, "Ni–Pt": 2.55}, "neighbours": {"Co1": "8 Pt at 2.63 Å, 2 Co at 2.65 Å and 2 Ni at 2.70 Å [cuboctahedron]", "Co2": "5 Pt (1 at 2.54 and 4 at 2.61 Å), 5 Ni (4 at 2.55 and 1 at 2.68 Å) and 2 Co at 2.65 Å [cuboctahedron]", "Ni1": "5 Co (4 at 2.55 and 1 at 2.70 Å), 5 Pt (1 at 2.55 and 4 at 2.61 Å) and 2 Ni at 2.65 Å [cuboctahedron]", "Ni2": "6 Ni (4 at 2.55 and 2 at 2.65 Å), 5 Pt (1 at 2.55 and 4 at 2.61 Å) and 1 Co at 2.68 Å [cuboctahedron]", "Pt1": "6 Ni (2 at 2.55 and 4 at 2.61 Å), 4 Co at 2.61 Å and 2 Pt at 2.65 Å [cuboctahedron]", "Pt2": "5 Co (1 at 2.54 and 4 at 2.63 Å), 4 Ni at 2.61 Å and 3 Pt (2 at 2.65 and 1 at 2.75 Å) [cuboctahedron]"}, "lowest_mixture_of_other_formulas": [{"formula": "Co2NiPt", "space_group": "Cmcm", "share_of_atoms": 0.545, "formation_energy_eV_per_atom": -0.117, "structure_is_from": "our own calculations"}, {"formula": "NiPt", "space_group": "P4/mmm", "share_of_atoms": 0.455, "formation_energy_eV_per_atom": -0.132, "structure_is_from": "the Materials Project"}], "energy_above_that_mixture_meV_per_atom": 25}, "run_times": {"relaxation_and_ground_state": ["The learned potential PET-OMat, first guess at the structure, which DFT may not use (11 atoms): 7 s on 4 vCPUs (Intel Xeon).", "r²SCAN single point, 10 runs (11 atoms): from 17 s (320 k-points, light settings) to 65 s (320 k-points, spin-polarised, light settings) on 4 vCPUs (AMD EPYC), summing to 5.8 min.", "r²SCAN single point, 28 runs (spin-polarised): from 14 s (11 atoms, 400 k-points, light settings) to 1.8 min (44 atoms, 144 k-points, light settings) on 16 vCPUs, summing to 17 min.", "r²SCAN relaxation, 4 runs (spin-polarised): from 24 s (11 atoms, 320 k-points, 5 steps) to 1.9 min (22 atoms, 308 k-points, 5 steps) on 16 vCPUs (AMD EPYC), summing to 4.7 min.", "r²SCAN single point, 3 runs (22 atoms, spin-polarised, light settings): from 77 s (200 k-points) to 98 s (160 k-points) on 16 vCPUs (AMD EPYC), summing to 4.5 min.", "r²SCAN single point, 4 runs (22 atoms, spin-polarised, light settings): from 6.9 min (160 k-points) to 12 min (242 k-points) on 32 vCPUs (AMD EPYC), summing to 34 min.", "r²SCAN single point, with its SCF unconverged, 4 runs (22 atoms, spin-polarised, light settings): from 3.1 min (200 k-points) to 6.0 min (242 k-points) on 16 vCPUs, summing to 16 min.", "r²SCAN single point with band energies (11 atoms, 640 k-points, bands at 334 k-points, spin-polarised): 48 s on 16 vCPUs (AMD EPYC).", "r²SCAN single point with density of states (11 atoms, 121 k-points, 968-point k-mesh for the density of states, spin-polarised): 20 s on 16 vCPUs (AMD EPYC).", "r²SCAN+SOC single point with density of states (11 atoms, 121 k-points, 968-point k-mesh for the density of states): 68 s on 16 vCPUs (AMD EPYC).", "Together these used 31 vCPU-hours."]}}